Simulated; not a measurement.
{"material": "amorphous Si₈₇Ge₁₃ oxide", "nominal_atomic_percent": {"Ge": 4.33, "O": 66.67, "Si": 29.0}, "how_its_cells_were_made": "The learned potential PET-MAD-S 1.6 cooled 6 melts of about 100 atoms (starting temperature 4000 to 4500 K) at 89 to 99 K/ps, with its pressure corrected to DFT's, to 45% of their starting temperature, and then to 300 K in a few ps. VASP, in r²SCAN+rVV10 without spin, then relaxed each glass's atoms and volume at 0 K. Springs kept the hot anions from pairing. So fast a quench leaves more disorder than a real glass has, and the composition may really crystallise or unmix.", "cell": "Number 2 of 6. One cell's values scatter about the glass's.", "atoms_in_the_cell": {"Ge": 5, "O": 68, "Si": 29}, "structure": {"method": "A learned potential's quench, last relaxed in r²SCAN+rVV10 by our DFT code.", "cubic_cell_side_angstrom": 11.28, "positions_angstrom": {"Ge": [[7.65, 9.6, 7.12], [3.93, 9.52, 8.93], [11.07, 10.76, 0.92], [5.77, 0.71, 3.88], [3.49, 2.6, 2.93]], "O": [[9.71, 2.91, 0.66], [6.25, 5.84, 1.21], [0.37, 7.8, 2.79], [10.09, 9.46, 1.58], [5.57, 2.23, 8.76], [9.77, 1.94, 9.47], [2.99, 1.07, 2.21], [2.33, 6.39, 1.75], [4.44, 10.96, 9.52], [8.91, 2.31, 3.13], [4.24, 6.21, 5.86], [9.15, 9.06, 6.42], [2.32, 3.15, 4.08], [1.27, 4.89, 5.76], [7.33, 0.54, 4.59], [8.2, 0.77, 1.05], [6.21, 9.38, 6.14], [2.29, 6.93, 4.28], [0.79, 2.23, 10.62], [6.17, 1.98, 6.31], [8.9, 4.52, 4.45], [6.08, 8.38, 2.06], [11.09, 10.29, 3.83], [11.04, 5.4, 7.74], [4.83, 8.17, 8.29], [10.62, 10.91, 10.55], [6.21, 6.72, 10.08], [8.31, 6.69, 5.77], [3.61, 10.18, 6.92], [9.38, 8.29, 3.95], [2.27, 10.14, 3.59], [1.73, 4.12, 9.08], [10.91, 7.06, 5.7], [10.21, 11.03, 8.04], [7.34, 6.42, 3.41], [4.72, 6.53, 3.28], [3.99, 5.75, 11.2], [3.57, 2.6, 10.45], [7.41, 8.48, 8.45], [4.63, 11.18, 4.91], [6.46, 4.85, 5.36], [7.77, 0.07, 7.18], [10.6, 4.4, 10.09], [3.95, 9.89, 1.54], [6.22, 6.13, 7.6], [1.56, 11.24, 7.99], [10.72, 0.9, 1.86], [5.84, 4.05, 10.58], [8.82, 2.22, 5.82], [6.4, 10.17, 0.2], [4.66, 3.99, 7.07], [0.64, 5.13, 3.27], [0.22, 8.86, 8.51], [1.86, 0.51, 5.44], [8.07, 0.03, 9.85], [1.72, 7.05, 7.34], [0.63, 9.75, 6.11], [0.87, 6.58, 9.78], [6.03, 1.49, 11.15], [4.18, 8.6, 4.82], [3.59, 1.61, 7.1], [1.85, 4.25, 0.36], [1.49, 10.46, 1.06], [6.04, 11.04, 2.49], [5.09, 2.29, 3.59], [3.82, 4.02, 1.95], [2.56, 8.6, 9.47], [11.03, 3.01, 4.59]], "Si": [[2.68, 10.74, 2.12], [1.14, 10.49, 4.73], [1.38, 7.76, 8.79], [2.07, 3.22, 10.41], [5.39, 5.3, 6.49], [5.57, 9.83, 1.56], [9.63, 0.32, 9.46], [5.21, 2.57, 10.28], [5.6, 5.57, 11.05], [9.34, 1.72, 1.7], [7.57, 1.21, 6.04], [2.66, 0.33, 6.86], [4.97, 2.43, 7.3], [3.01, 5.12, 1.04], [9.41, 3.0, 4.5], [0.43, 5.13, 9.18], [9.47, 7.77, 5.48], [6.2, 7.39, 8.61], [0.29, 10.23, 7.65], [10.54, 8.95, 3.04], [0.62, 6.12, 6.57], [3.87, 7.05, 4.55], [7.74, 5.59, 4.73], [4.73, 9.79, 5.71], [1.0, 4.03, 4.42], [7.15, 0.3, 11.17], [10.54, 2.86, 10.55], [1.36, 6.57, 3.01], [6.1, 6.82, 2.48]]}}, "density": {"method": "The volume that VASP's r²SCAN+rVV10 gave after the learned potential's quench.", "known_error": "It was 4% from the measured density (root mean square) in 45 oxide glasses and dense films.", "g_per_cm3": 2.62}, "thermal_conductivity": {"method": "Calculated by the harmonic theory of Allen and Feldman, in r²SCAN+rVV10 without spin, by our plane-wave PAW DFT code. That relaxed the cell's atoms again at its volume, to 0.003 eV/Å, and found its force constants by perturbation theory, at 500 eV and Γ. They were interpolated to 4×4×4 wavevectors, with the long-ranged forces of the Born charges. A mode's diffusivity sums its couplings to the others by the heat flux, and we gave that sum's delta function a Gaussian's standard deviation of 1.4 meV, which is four spacings of the lower half of the modes. The modes have Bose–Einstein statistics, and the structure is frozen at every temperature. Anharmonicity, the long free paths of sound waves, any electrons' heat and a film's interfaces are left out.", "known_error": "It usually reads low, and it failed its check on films. For about 55 bulk oxide glasses at room temperature, it gave a median 0.8 of the measured value, and 0.65 to 1.1 for eight in ten. About a quarter of those were measured as diffusivities, which we multiplied by our own heat capacities. For 19 oxide and nitride films the median was 0.8 too, but that range was 0.5 to 1.6, and it predicted the changes between one laboratory's films no better than assuming none. In–Zn and In–Ga–Zn oxides read 0.45 to 0.75, and no oxide of Hf or Zr could be checked. Other temperatures are nearly unchecked, and the cold values can be much lower still, as Si₃N₄'s was at 100 K.", "at_300_k_w_per_m_k": 0.834, "along_x_y_and_z_at_300_k_w_per_m_k": [0.79, 0.948, 0.765], "by_temperature_w_per_m_k": {"100 K": 0.428, "150 K": 0.588, "200 K": 0.697, "250 K": 0.775, "300 K": 0.834, "400 K": 0.916, "500 K": 0.969, "600 K": 1.0}}, "dielectric_response": {"method": "Perturbation theory in r²SCAN+rVV10 by our DFT code, on a shifted 2×2×2 mesh, with the ions' part from the harmonic modes at Γ. One soft mode can dominate that part in a cell.", "known_error": "These weren't themselves checked against measurements. In 356 oxide cells both constants were a median 2% above those of a method in VASP, whose static constant erred by about 25% against measured oxides. That one was 1.6 to 1.8 times too high for five of nine films with much La or Zr, and only 0.4 to 0.6 of the four highest measured constants, those of Nb₂O₅, SrTa₂O₆, LaLuO₃ and a bismuth borate.", "electronic_dielectric_constant": 2.31, "static_dielectric_constant": 4.38, "mean_born_charges_e": {"Ge": 3.16, "O": -1.62, "Si": 3.25}}, "run_times": ["r²SCAN+rVV10 relaxation, perturbation theory with a field and Allen–Feldman sums in our DFT code (102 atoms): 495 s on 16 vCPUs (AMD EPYC)."]}